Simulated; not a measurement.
{"formula": "Hg2(H4TeO6)(H6TeO6)·2H2O", "space_group": "P-1", "property": "electric field gradients and quadrupole couplings", "method": {"name": "r²SCAN+rVV10", "program": "dft", "known_error": "These runs use's own PAW data, which differ from the ground state's."}, "notes": ["The gradients are for atoms at rest. Vzz is the tensor's principal value of largest size. A coupling is the size of eQVzz/h, for the isotope's tabulated quadrupole moment Q (Stone, IAEA, INDC(NDS)-0833, 2021). A site's number counts its element's sites in the structure's order.", "Spin–orbit coupling is left out, which can move the gradients at and beside Hg and Te. In our tests it moved some heavy elements' by next to nothing, and Bi's in Bi₂Se₃ by over half.", "We haven't compared a gradient at Hg with measurement, so the known error doesn't cover it.", "Our tests had no ²H. Where water or a CH₃, NH₃ or NH₄ group turns, a measured coupling is an average, and can be far smaller.", "The remaining notes are on the crystal's structure and ground state.", "The gap in r²SCAN+rVV10 is typically 20 to 30% too narrow, by our tests."], "caution": "Some of these results are doubtful; see the notes after them.", "values": {"sites": {"Hg": {"Vzz_1e21_V_per_m2": -55.4, "asymmetry": 0.28, "Vzz_axis": "towards a neighbouring O", "isotope": "201Hg", "quadrupole_coupling_size_MHz": 518, "highest_NQR_line_MHz": 263}, "H1": {"Vzz_1e21_V_per_m2": 3.11, "asymmetry": 0.12, "isotope": "2H", "quadrupole_coupling_size_MHz": 0.215, "highest_NQR_line_MHz": 0.167}, "H2": {"Vzz_1e21_V_per_m2": 2.57, "asymmetry": 0.17, "isotope": "2H", "quadrupole_coupling_size_MHz": 0.177, "highest_NQR_line_MHz": 0.141}, "H3": {"Vzz_1e21_V_per_m2": 2.94, "asymmetry": 0.12, "isotope": "2H", "quadrupole_coupling_size_MHz": 0.203, "highest_NQR_line_MHz": 0.158}, "H4": {"Vzz_1e21_V_per_m2": 2.95, "asymmetry": 0.12, "isotope": "2H", "quadrupole_coupling_size_MHz": 0.204, "highest_NQR_line_MHz": 0.159}, "H5": {"Vzz_1e21_V_per_m2": 3.38, "asymmetry": 0.11, "isotope": "2H", "quadrupole_coupling_size_MHz": 0.234, "highest_NQR_line_MHz": 0.182}, "H6": {"Vzz_1e21_V_per_m2": 3.97, "asymmetry": 0.09, "isotope": "2H", "quadrupole_coupling_size_MHz": 0.274, "highest_NQR_line_MHz": 0.211}, "H7": {"Vzz_1e21_V_per_m2": 3.26, "asymmetry": 0.11, "isotope": "2H", "quadrupole_coupling_size_MHz": 0.225, "highest_NQR_line_MHz": 0.175}, "Te1": {"Vzz_1e21_V_per_m2": -19.8, "asymmetry": 0.73}, "Te2": {"Vzz_1e21_V_per_m2": -7.69, "asymmetry": 0.03}, "O1": {"Vzz_1e21_V_per_m2": -12.0, "asymmetry": 0.89, "isotope": "17O", "quadrupole_coupling_size_MHz": 7.46, "highest_NQR_line_MHz": 2.01}, "O2": {"Vzz_1e21_V_per_m2": 12.8, "asymmetry": 0.75, "isotope": "17O", "quadrupole_coupling_size_MHz": 7.92, "highest_NQR_line_MHz": 2.18}, "O3": {"Vzz_1e21_V_per_m2": -11.9, "asymmetry": 0.88, "isotope": "17O", "quadrupole_coupling_size_MHz": 7.4, "highest_NQR_line_MHz": 1.99}, "O4": {"Vzz_1e21_V_per_m2": -12.1, "asymmetry": 0.84, "isotope": "17O", "quadrupole_coupling_size_MHz": 7.47, "highest_NQR_line_MHz": 2.03}, "O5": {"Vzz_1e21_V_per_m2": -12.4, "asymmetry": 0.95, "isotope": "17O", "quadrupole_coupling_size_MHz": 7.66, "highest_NQR_line_MHz": 2.04}, "O6": {"Vzz_1e21_V_per_m2": -13.0, "asymmetry": 0.88, "isotope": "17O", "quadrupole_coupling_size_MHz": 8.08, "highest_NQR_line_MHz": 2.18}, "O7": {"Vzz_1e21_V_per_m2": -11.9, "asymmetry": 0.91, "isotope": "17O", "quadrupole_coupling_size_MHz": 7.34, "highest_NQR_line_MHz": 1.97}}}, "structure": {"cell": {"a": 6.001, "b": 6.562, "c": 8.736, "alpha": 91.34, "beta": 106.55, "gamma": 95.31}, "sites": [["Hg", "2i", 0.321, 0.0544, 0.4014], ["H", "2i", 0.0783, 0.2606, 0.718], ["H", "2i", 0.1271, 0.7266, 0.7438], ["H", "2i", 0.1916, 0.3565, 1.014], ["H", "2i", 0.283, 0.4984, 0.3356], ["H", "2i", 0.3809, 0.6656, 0.1348], ["H", "2i", 0.4356, 1.0357, 0.0885], ["H", "2i", 0.4683, 0.5151, 0.7938], ["Te", "1a", 0, 0, 0], ["Te", "1g", 0, 0.5, 0.5], ["O", "2i", 0.026, 0.24, 0.6004], ["O", "2i", 0.038, 0.1241, 0.2017], ["O", "2i", 0.1103, 0.2556, 0.9248], ["O", "2i", 0.2133, 0.6352, 0.6926], ["O", "2i", 0.2672, 0.442, 0.4368], ["O", "2i", 0.3217, 0.9162, 0.0695], ["O", "2i", 0.3721, 0.5237, 0.1662]], "relaxed_in": "r²SCAN+rVV10", "starting_structure": "a calculated one from the Materials Project"}, "ground_state": {"method": "r²SCAN+rVV10", "program": "dft", "energy_above_hull_meV_per_atom": 19, "magnetic_order": "none"}, "notes_on_the_results": {"notes": ["Where the asymmetry is near 1, Vzz's sign and axis say little."]}, "run_times": {"this_property": ["r²SCAN+rVV10 single point with electric field gradients (32 atoms, 120 k-points): 34 s on 4 vCPUs (Intel Xeon)."]}}